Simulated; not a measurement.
{"formula": "MgSe2", "space_group": "Pa-3", "property": "point defect", "of": {"defect": "Mg vacancy"}, "method": {"name": "HSE06 supercell at one k-point, with the atoms held where r²SCAN left them after a search in PBEsol, and corrected for its size", "program": "VASP 6.6.1, with our DFT code for the band gap and the permittivities, and pydefect 0.10.1 for the correction"}, "notes": ["Only the nearest neighbours are listed, so longer bonds may be left out.", "The remaining notes are on the crystal's structure and ground state.", "The gap in r²SCAN is typically 20 to 30% too narrow, by our tests."], "caution": "Some of these results are doubtful; see the notes after them.", "structure": {"cell": {"a": 6.473}, "sites": [["Mg", "4a", 0, 0, 0], ["Se", "8c", 0.394, 0.394, 0.394]], "relaxed_in": "r²SCAN", "starting_structure": "a calculated one from the Materials Project"}, "values": {"host_band_gap_eV": 2.64, "stable_charges": null, "transition_levels": [{"charges": "0/-2", "above_valence_band_eV": null, "below_conduction_band_eV": null}]}, "ground_state": {"method": "r²SCAN", "program": "our DFT code", "energy_above_hull_meV_per_atom": 0, "magnetic_order": "none"}, "notes_on_the_results": {"notes": ["Charges from +2 to −2 were calculated, in a supercell of 48 atoms whose images lie 11.2 Å apart. There, at one mean-value k-point, away from Γ, VASP relaxed 18 defect structures with PBEsol, and then, with r²SCAN, the best at each charge that the defect held. A relaxation stops, often at its first step in the second functional, once it is predicted to gain under 4 meV more in the first or 8 meV in the second, and that gain is counted. One that runs out of steps may have up to 50 meV left. The size correction (after Kumagai and Oba) uses a static permittivity of 10.1.", "VASP then ran HSE06 on three of the defect's structures and on the perfect cell, with the atoms held. Those are the states that were stable in r²SCAN or might become so, and the hybrid hasn't tested any other charge. The valence-band top is the perfect cell's highest level, moved by r²SCAN's step from its k-point to the true top, and the gap of 2.6 eV is HSE06's by our DFT code.", "A charge of +2 isn't counted, since its last carriers are probably the band's own, which only so small a cell holds near the defect.", "As the Fermi level rises through the gap, the defect's charge seems to go from +2 to 0, then −2. (+2/0) isn't settled: at a charge of +1, its electron might trap itself in so polar a crystal, and no distortion that would trap it was calculated. Whatever that state's energy, the charges +2 and 0 cross 0.09 eV above the valence-band top and 2.54 eV below the conduction-band bottom. The charge of 0 may not be stable at all, since the state at a charge of +1 may lie lower. (0/−2) isn't settled: at a charge of −1, its hole might trap itself in so polar a crystal, and no distortion that would trap it was calculated. Whatever that state's energy, the charges 0 and −2 cross 0.63 eV above the valence-band top and 2.01 eV below the conduction-band bottom. The charge of 0 may not be stable at all, since the state at a charge of −1 may lie lower.", "Counting from the valence-band top, the study from r²SCAN's energies, in the same gap, has (0/−2) unsettled at 0.66 eV. Not all of that study's levels are settled.", "At a charge of 0, one Se atom nearby moves 1.3 Å towards the site, and then has 2 Se at 2.45 Å. At a charge of −2, its 6 nearest Se (at first 2.73 Å away) move by under 0.05 Å on average. At a charge of +2, one Se atom nearby moves 1.3 Å towards the site, and then has 2 Se at 2.38 to 2.46 Å.", "At a charge of +2 a carrier has a wide orbital, which in so small a cell gains up to 0.12 eV too much by exchange with itself, so it may be bound that much less.", "The study in r²SCAN has these doubts, which the hybrid hasn't tested. Two or more of the vacancy's holes can bond the anions around it in many ways, and the search began from few of those. In our tests on cations' vacancies a wider one lowered some states by over 1 eV, and changed the stable charges of 25 of 38, mostly by adding a positive one low in the gap. So at the charges that hold that many holes the energy may be too high, and a stable charge or a level may be missing or wrong.", "In r²SCAN another spin lay about as low at a charge of 0. The hybrid wasn't run with that spin, so such a charge may be more stable than it seems here.", "HSE06 often makes so wide a gap too narrow, by a few tenths of an eV or, in the widest, by over 2 eV, so levels may lie further from one edge or both than is given, and one just inside the true gap may be missed."], "on_the_method": {"known_error": "This sort of defect wasn't checked systematically, but donors' levels deeper than 0.1 eV were 0.3 eV from measured ones on average, and anion vacancies' 0.5 eV."}}, "run_times": {"this_property": ["Our DFT code, r²SCAN single point (12 atoms, 32 k-points): 5 s on 4 vCPUs (AMD EPYC).", "Our DFT code, HSE06 single point with band energies (12 atoms, 32 k-points, bands at 2 k-points): 33 s on 16 vCPUs (AMD EPYC).", "Our DFT code, r²SCAN single point with band energies (12 atoms, 5×5×5 k-mesh, bands at 4 k-points): 9 s on 4 vCPUs (AMD EPYC).", "Our DFT code, r²SCAN DFPT Γ-point phonons, permittivity and Born charges with their ground state (12 atoms, 54 k-points, further k-points of its own for the field's response): 22 s on 16 vCPUs (AMD EPYC).", "pydefect, finite-size charge corrections, 20 runs: 1 to 3 s each on 4 vCPUs, summing to 41 s.", "Its runs, timed or not, include those on the perfect crystal, and the semilocal search for the defect's structures."]}}